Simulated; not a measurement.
{"formula": "Sr2CaRh3O8", "space_group": "R3m", "property": "orbital make-up of the electronic states", "method": {"name": "r²SCAN, with Löwdin's projections of the states", "program": "our DFT code", "known_error": "In our tests on 61 crystals, our DFT code and VASP agreed within 0.05 eV on a centre and 1 point on a share nine times in ten, but another choice of orbitals often changes a share by 10 to 60% of itself, and typically moves a centre by 0.1 eV, or by 0.3 for an early metal's d and 0.7 for a metal's p."}, "notes": ["Our DFT code projects the states on free atoms' orbitals, made orthogonal by Löwdin's method, and our own script averages over energy, so counts and shares are approximate.", "A shell's centre is the mean energy of the middle 80% of its filled states, over all its element's atoms, and its marks are the means around their 10% and 90% points. Its count includes its share of the bonds, so a formally empty shell has one too.", "What a shell has below the lowest energy that is counted, as in the 2s bands of N, O and F, is left out, so its count can be short.", "Energies are from the valence-band top, and states are counted down to −12 eV. A shell may have gaps between its marks, so its centre is a mean and needn't be a level. Weight in a distant band can pull a mark far out, and the centre too.", "The shares of the highest filled and the lowest empty state are means over any states that are degenerate with them. Those within 0.3 eV can differ, since a flatter band nearby can outweigh that state.", "The rest of the states lies in shells that aren't named, such as most elements' outer s, or in no orbital, as between the atoms. Most metals' empty p shells aren't projected on, so their neighbours' counts and shares take in part of that weight.", "The empty d shells of Sr and Ca are projected on for the shares, and not for the counts.", "The d shells of Sr and Ca are wide enough to take in part of the neighbours' states, so their weight in the filled states can be too high.", "The remaining notes are on the crystal's structure and ground state.", "r²SCAN can choose the wrong magnetic order, or give one to a crystal that really has none."], "caution": "The crystal's structure or ground state is in some doubt; see the notes after the results.", "values": {"filled_shells": {"Rh 4d": {"electrons_per_atom": 7.2, "centre_eV": -2.76, "lower_mark_eV": -6.0, "upper_mark_eV": -0.6}, "O 2p": {"electrons_per_atom": 5.0, "centre_eV": -3.94, "lower_mark_eV": -6.0, "upper_mark_eV": -1.4}}, "shares_within_0.3_eV_of_the_valence_band_top_percent": {"Rh 4d": 56, "O 2p": 38, "Sr 4d": 2, "Ca 3d": 1, "the rest": 3}, "shares_within_0.3_eV_of_the_conduction_band_bottom_percent": {"Rh 4d": 57, "O 2p": 36, "Sr 4d": 2, "Ca 3d": 1, "the rest": 3}, "shares_of_the_highest_filled_state_percent": {"Rh 4d": 57, "O 2p": 37, "Ca 3d": 3, "Sr 4d": 1, "the rest": 2}, "shares_of_the_lowest_empty_state_percent": {"Rh 4d": 58, "O 2p": 37, "Sr 4d": 3, "Ca 3d": 1, "the rest": 2}}, "structure": {"cell": {"a": 6.434, "c": 16.354}, "sites": [["Sr", "3a", 0, 0, 0], ["Sr", "3a", 0, 0, 0.3805], ["Ca", "3a", 0, 0, 0.6154], ["Rh", "9b", 0.1674, 0.8326, 0.8345], ["O", "3a", 0, 0, 0.2294], ["O", "3a", 0, 0, 0.7698], ["O", "9b", 0.1477, 0.8523, 0.1075], ["O", "9b", 0.1806, 0.8194, 0.5628]], "relaxed_in": "r²SCAN", "starting_structure": "a calculated one from the Alexandria database"}, "ground_state": {"method": "r²SCAN", "program": "our DFT code", "energy_above_hull_meV_per_atom": 128, "magnetic_order": "antiferromagnetic"}, "notes_on_the_results": {"notes": ["The remaining notes are on the crystal's structure and ground state.", "In r²SCAN, a gap as narrow as this crystal's is often half the real one, or less."]}, "run_times": {"this_property": ["Our DFT code, r²SCAN single point with density of states, 2 runs (28 atoms, 6×6×6 k-mesh, 10×10×10 k-mesh for the density of states, spin-polarised): 2.9 to 4.1 min each on 16 vCPUs.", "Of these, the runs added for the analysis of the shells (methods run: r²SCAN) used 66 vCPU-minutes.", "Of these, the runs added for the analysis of the band edges (methods run: r²SCAN) used 46 vCPU-minutes.", "A calculation may also rest on runs that weren't added for it."]}}